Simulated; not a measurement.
{"formula": "Ca2AuIn7", "space_group": "P-4m2", "property": "optical response and colour of a metal", "method": {"name": "r²SCAN", "program": "dft", "known_error": "In our tests on 21 metals, its reflectance near 633 nm missed the measured one by 4 percentage points in the median, but by 19 to 28 in copper, TiN and AuAl₂, and in an earlier test by 38 in VN."}, "notes": ["The spectrum is that of independent particles, without local fields or spin–orbit coupling. The free electrons' damping isn't calculated, but taken as 0.1 eV. The transitions between bands are smeared by 0.1 eV, and their lifetimes, which would smooth peaks and dips, are left out.", "A reflectance is a flat surface's at normal incidence, and the colour is that of its mirror reflection in daylight. They and ε are means over polarisations. The film is free-standing and has that mean ε, and the sunlight is AM1.5G. The sphere is far smaller than the wavelength, and a value for a range is a mean over photon energy.", "The lowest plasmon is taken as the first energy at which ε₁ rises through zero with an ε₂ under 2, or under 5 if that zero is sharp. The strongest peak of energy loss can lie far higher. Over 8 eV ε₁ often grazes zero, so the plasmon can be many eV wide, and another zero could have counted. Its energy hasn't been tested against measurement."], "structure": {"cell": {"a": 4.633, "c": 12.443}, "sites": [["Ca", "2g", 0, 0.5, 0.2192], ["Au", "1a", 0, 0, 0], ["In", "1b", 0.5, 0.5, 0], ["In", "1c", 0.5, 0.5, 0.5], ["In", "1d", 0, 0, 0.5], ["In", "2g", 0, 0.5, 0.6456], ["In", "2g", 0, 0.5, 0.8671]], "relaxed_in": "r²SCAN", "starting_structure": "a guess, made by putting other elements into a known structure and scaling its cell"}, "values": {"unscreened_plasma_energy_of_free_electrons_eV": 4.49, "least_unscreened_plasma_energy_over_polarisations_eV": 2.31, "polarisation_of_plasmon_and_onset": "across c", "lowest_plasmon_eV": 11.17, "interband_onset_eV": null, "reflectance_percent": {"450 nm": 69, "550 nm": 65, "633 nm": 63, "650 nm": 63}, "permittivity_at_633_nm": {"ε1": -4.9, "ε2": 31}, "interband_ε2": {"0.5 eV": 34, "0.75 eV": 28, "1 eV": 32, "1.25 eV": 28, "1.5 eV": 37, "2 eV": 31, "3 eV": 13, "5 eV": 3.8}, "plasmonic_quality_−ε1/ε2_at_633_nm": 0.16, "colour_CIELAB": {"L*": 84, "a*": 1, "b*": -3, "C*": 3}, "sunlight_absorbed_by_an_opaque_piece_percent": 35, "daylight_through_a_10_nm_film_percent": 15, "width_of_hyperbolic_range_eV": 0.02, "absorption_of_a_small_sphere_in_water_um2_per_um3": {"400 to 700 nm": 11, "700 to 1350 nm": 4.4}, "mean_interband_ε2_from_800_to_2500_nm": 31}, "ground_state": {"method": "r²SCAN", "program": "dft", "energy_above_hull_meV_per_atom": 93, "magnetic_order": "none"}, "notes_on_the_results": {"notes": ["The free electrons' plasma energy is 4.49 eV (5.2 across c and 2.3 along c). The plasmon is given for light polarised across c, where the crystal conducts best. That polarisation's ε₁ first rises through zero at 1.22 eV, but with an ε₂ of 16 that is too damped to count as a plasmon. The lowest zero that is sharp, or has little loss, is the plasmon at 11.17 eV.", "Up to 8 eV, the mean ε₂ of the transitions between bands has a local peak of 36 at 1.6 eV. For light polarised across c, the ε₂ of the transitions between bands is already over 1 at 0.3 eV, the lowest energy that is looked at, so no onset is given. A clear window, in which it stays under 1 just above the plasmon, is looked for only where the plasmon lies under 5 eV.", "At 633 nm, depending on the polarisation, it reflects 63% across c and 65% along c, a contrast of 2 points.", "Between 0.5 and 5 eV, a small sphere of it in water absorbs with its most prominent peak at 1.21 eV, where its cross-section for each volume is 5.9 μm² per μm³ and ε is −0.90 + 16i for the polarisation that absorbs most. By 5 eV that cross-section has risen further, to 127. The sphere's plasmon needs ε₁ near −3.5 and a small ε₂.", "From 0.3 eV, the lowest energy that is looked at, to 1.22 eV, ε₁ is negative for one polarisation and positive for another, and that is the widest of several such stretches. But to count as hyperbolic it has to be larger in size than ε₂ in both, and no such range is 0.05 eV wide. Within that stretch it comes nearest at 0.72 eV, where ε is −36 + 29i across c and 40 + 39i along c.", "The remaining notes are on the crystal's structure and ground state.", "Another structure of this formula, one built by analogy with a form of Ca₂AuGa₇, in space group P4mm, lies 45 meV per atom below the crystal."]}, "run_times": {"this_property": ["r²SCAN single point with independent-particle optics (10 atoms, 256 k-points, 128-point k-mesh for the optics, 150 bands, k·p interpolation between the k-points): 3.0 min on 4 vCPUs (AMD EPYC)."]}}